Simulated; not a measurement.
{"formula": "BaCaZn2In2", "space_group": "P-3m1", "property": "plasma frequency and Fermi velocity", "method": {"name": "r²SCAN", "program": "The DFT code and BoltzTraP2 26.3.1", "known_error": "In our tests on 28 metals, its plasma frequencies missed the measured ones by 13% in the median and were mostly too high, most of all in the magnets Fe and FeSn, at 1.7 and 2.6 times the measured."}, "notes": ["BoltzTraP2 interpolated the bands from 161 irreducible k-points. The sums over the Fermi surface are at 300 K, without spin–orbit coupling. The plasma frequency is Drude's, unscreened. All electrons are taken to have one mean free path λ, which isn't calculated. Correlations that make electrons heavier are left out."], "structure": {"cell": {"a": 4.806, "c": 8.19}, "sites": [["Ba", "1a", 0, 0, 0], ["Ca", "1b", 0, 0, 0.5], ["Zn", "2d", "1/3", "2/3", 0.3097], ["In", "2d", "1/3", "2/3", 0.7001]], "relaxed_in": "r²SCAN", "starting_structure": "a calculated one from the Alexandria database"}, "values": {"plasma_frequency_eV": 3.57, "rms_fermi_velocity_1e5_m_per_s": 6.05, "resistivity_times_mean_free_path_1e-16_ohm_m2": 24.9, "lowest_plasma_frequency_eV": 3.23, "highest_plasma_frequency_eV": 3.72, "resistivity_times_mean_free_path_along_best_axis_1e-16_ohm_m2": 23.3, "resistivity_times_mean_free_path_along_worst_axis_1e-16_ohm_m2": 28.7}, "ground_state": {"method": "r²SCAN", "program": "dft", "energy_above_hull_meV_per_atom": 15, "magnetic_order": "none"}, "notes_on_the_results": {"notes": ["The plasma frequency is 3.72 eV in the ab plane and 3.23 along c, with a root mean square of 3.57. On their own k-mesh, these sums have 0.36 states per eV and atom at the Fermi level.", "The resistivity times λ is 23.3 × 10⁻¹⁶ Ω m² in the ab plane and 28.7 along c, with a harmonic mean of 24.9."]}, "run_times": {"this_property": ["r²SCAN single point with band energies, 2 runs (6 atoms, 320 k-points): 13 s (bands at 69 k-points) and 17 s (bands at 161 k-points) on 4 vCPUs (AMD EPYC).", "r²SCAN single point with band energies (6 atoms, 320 k-points, bands at 320 k-points): 10 s on 16 vCPUs (AMD EPYC).", "BoltzTraP2, band interpolation and Boltzmann transport, 2 runs (6 atoms, 6 bands): 7 s (69 irreducible k-points) and 9 s (161 irreducible k-points) on 4 vCPUs (AMD EPYC).", "Together these used 5.7 vCPU-minutes."]}}